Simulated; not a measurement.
{"formula": "Bi2Te2S", "space_group": "R-3m", "property": "point defect", "of": {"defect": "N on Te's site"}, "method": {"name": "HSE06 supercell at one k-point, with the atoms held where r²SCAN+rVV10 left them after a search in PBEsol, and corrected for its size", "program": "VASP 6.6.1, with our DFT code for the band gap and the permittivities, and pydefect 0.10.1 for the correction", "known_error": "Only two deep acceptors' levels were checked, which were 0.06 and 0.13 eV deeper than measured."}, "notes": ["Charges from +1 to −1 were calculated, in a supercell of 50 atoms whose images lie 11.3 Å apart. There, at one mean-value k-point, away from Γ, VASP relaxed seven defect structures with PBEsol, and then, with r²SCAN+rVV10, the best at each charge that the defect held. A relaxation stops, often at its first step in the second functional, once it is predicted to gain under 4 meV more in the first or 8 meV in the second, and that gain is counted. One that runs out of steps may have up to 50 meV left. The size correction (after Kumagai and Oba) uses a static permittivity of 16 to 84 by axis.", "Only the nearest neighbours are listed, so longer bonds may be left out.", "A shallow level's depth isn't the hybrid's own, since the model takes its mass and permittivity from the study in r²SCAN.", "The remaining notes are on the crystal's structure and ground state.", "The ground state's two gaps alone don't show whether spin–orbit coupling has inverted the bands.", "Without spin–orbit coupling, the gap in r²SCAN+rVV10 of a compound of Pb, Bi or Po can be far wider than the real one, as it is in PbTe and Bi₂Te₃.", "With spin–orbit coupling a gap in r²SCAN+rVV10 is usually too narrow, unless the bands are inverted, so it needn't be nearer the real one than the gap without."], "caution": "Some of these results are doubtful; see the notes after them.", "values": {"host_band_gap_eV": 0.78, "stable_charges": [0, -1], "transition_levels": [{"charges": "0/-1", "above_valence_band_eV": 0.0, "below_conduction_band_eV": 0.78, "kind": "shallow acceptor"}]}, "structure": {"cell": {"a": 4.256, "c": 30.538}, "sites": [["Bi", "6c", 0, 0, 0.3901], ["Te", "6c", 0, 0, 0.2185], ["S", "3a", 0, 0, 0]], "relaxed_in": "r²SCAN+rVV10", "starting_structure": "a measured one from the Crystallography Open Database"}, "ground_state": {"method": "r²SCAN+rVV10", "program": "our DFT code", "energy_above_hull_meV_per_atom": 0, "magnetic_order": "none"}, "notes_on_the_results": {"notes": ["VASP then ran HSE06 on two of the defect's structures and on the perfect cell, with the atoms held. Those are the states that were stable in r²SCAN or might become so, and the hybrid hasn't tested any other charge. The valence-band top is the perfect cell's highest level, moved by r²SCAN's step from its k-point to the true top, and the gap of 0.8 eV is HSE06's by our DFT code. These values leave out spin–orbit coupling, which narrows the ground state's gap by 0.41 eV.", "As the Fermi level rises through the gap, the defect's charge goes from 0 to −1. (0/−1) is shallow: no deeper state of its hole was found, and a hydrogen-like model with a calculated band mass of 0.27 free-electron masses binds it by under 0.01 eV. No positive state was found to be stable in the gap.", "Counting from the valence-band top, the study from r²SCAN+rVV10's energies, in the same gap, has (0/−1) shallow, under 0.01 eV from the valence-band top by a hydrogen-like model.", "At a charge of −1, it has 3 Bi at 2.23 Å, where Te had 3 Bi at 3.03 Å, and lies 1.0 Å off the site.", "In HSE06 some of the charge is in a band at a charge of 0, so that state is left out.", "These further numbers aren't settled. A state at a charge of 0 isn't counted, since some of the charge is in a band. If it is counted, then by HSE06's own states, at 0 and −1, (0/−1) lies 0.10 eV inside the valence band. The energy of so spread a hole depends on the cell. At its one k-point, the perfect crystal's highest filled level lies 0.22 eV below the valence-band top, and the hole gains up to 0.08 eV by exchange with itself.", "The remaining notes are on the crystal's structure and ground state.", "Learned potentials relaxed some other structures of this formula and put them higher, and DFT didn't calculate them, so one may still be lower."]}, "run_times": {"this_property": ["Our DFT code, r²SCAN single point, 2 runs (5 atoms): 3 s (64 k-points) and 5 s (338 k-points) on 4 vCPUs (AMD EPYC).", "Our DFT code, r²SCAN single point with band energies, 3 runs (5 atoms): from 3 s (169 k-points, bands at 3 k-points) to 6 s (169 k-points, bands at 88 k-points) on 4 vCPUs, summing to 14 s.", "Our DFT code, HSE06 single point with band energies (5 atoms, 100 k-points, bands at 3 k-points): 28 s on 16 vCPUs (AMD EPYC).", "Our DFT code, r²SCAN DFPT Γ-point phonons, permittivity and Born charges with their ground state (5 atoms, 338 k-points, further k-points of its own for the field's response): 2.3 min on 4 vCPUs (Intel Xeon 6975P-C).", "pydefect, finite-size charge corrections, 8 runs: 2 to 3 s each on 4 vCPUs, summing to 17 s.", "Its runs, timed or not, include those on the perfect crystal, and the semilocal search for the defect's structures."]}}